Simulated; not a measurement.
{"series": "surface segregation, as the crystal changes (dopant: C; face: (110); cover: H)", "what_changes": "the crystal", "about": "These values are gathered from the members' own records, and the series may have further members that aren't given here. A pair of members is compared in the methods that have both. The methods disagree on it if two put it in opposite orders, each by more than any stated margin, and it's otherwise too close to tell if one is within that margin. Signs are counted likewise. A percentage is null where the mean size is within the margin. Agreement between methods doesn't show that they're right.", "quantities": [{"quantity": "the segregation energy from a deep layer to the lowest site in the outermost layer of the atoms that it replaces, with any cover left in place, in eV", "methods_and_checks": ["Plane-wave PAW DFT on slabs in the DFT code, with no zero-point terms. The structures were relaxed with r²SCAN+rVV10, and any other method is a single point on those. This sort of step missed our check against measurements. Against 6 measured segregation enthalpies on Si(001) and Ge(001), r²SCAN+rVV10 was off by 0.29 eV on average (53% of their mean size), and too low in 4. On the same structures the error was 0.30 eV (53%) in HSE06-D3(BJ), 0.26 eV (47%) in rev-vdW-DF2, 0.28 eV (51%) in RPBE. Of 9 differences over 0.3 eV between those cases, r²SCAN+rVV10 had the right sign in 8, and was off by 0.39 eV (72%) on average. The references are all one laboratory's, from growth that may not have reached equilibrium, and no compound was checked. RPBE has no dispersion term, so can put a state that dispersion binds, as it does a large adsorbed molecule, far too high. The methods' agreement is therefore also counted without it. "], "members": [{"member": "Ge", "r²SCAN+rVV10": -1.57, "HSE06-D3(BJ)": -1.7, "rev-vdW-DF2": -1.41, "RPBE": -1.5, "ωB97M-V": -1.63}, {"member": "Si", "r²SCAN+rVV10": -1.28, "HSE06-D3(BJ)": -1.38, "rev-vdW-DF2": -1.15, "RPBE": -1.26, "ωB97M-V": -1.23}], "agreement": {"margin": 0.03, "all methods but RPBE": {"on_each_member's_sign": {"agree": 2, "disagree": 0}, "on_each_pair's_order": {"agree": 1, "disagree": 0}}, "all methods": {"on_each_member's_sign": {"agree": 2, "disagree": 0}, "on_each_pair's_order": {"agree": 1, "disagree": 0}}, "HSE06-D3(BJ) against r²SCAN+rVV10": {"on_each_member's_sign": {"agree": 2, "disagree": 0}, "on_each_pair's_order": {"agree": 1, "disagree": 0}, "mean_difference": -0.115, "mean_absolute_difference_as_percent_of_the_mean_size": 8.1, "mean_absolute_difference_in_changes_between_members_as_percent_of_their_mean_size": 10.3}, "rev-vdW-DF2 against r²SCAN+rVV10": {"on_each_member's_sign": {"agree": 2, "disagree": 0}, "on_each_pair's_order": {"agree": 1, "disagree": 0}, "mean_difference": 0.145, "mean_absolute_difference_as_percent_of_the_mean_size": 10.2, "mean_absolute_difference_in_changes_between_members_as_percent_of_their_mean_size": 10.3}, "ωB97M-V against r²SCAN+rVV10": {"on_each_member's_sign": {"agree": 2, "disagree": 0}, "on_each_pair's_order": {"agree": 1, "disagree": 0}, "mean_difference": -0.005, "mean_absolute_difference_as_percent_of_the_mean_size": 3.9, "mean_absolute_difference_in_changes_between_members_as_percent_of_their_mean_size": 37.9}, "RPBE against r²SCAN+rVV10": {"on_each_member's_sign": {"agree": 2, "disagree": 0}, "on_each_pair's_order": {"agree": 1, "disagree": 0}, "mean_difference": 0.045, "mean_absolute_difference_as_percent_of_the_mean_size": 3.2, "mean_absolute_difference_in_changes_between_members_as_percent_of_their_mean_size": 17.2}}}, {"quantity": "the segregation energy from a deep layer to the lowest site in the second outermost layer of the atoms that it replaces, with any cover left in place, in eV", "methods_and_checks": ["Plane-wave PAW DFT on slabs in the DFT code, with no zero-point terms. The structures were relaxed with r²SCAN+rVV10, and any other method is a single point on those. This sort of step missed our check against measurements. Against 6 measured segregation enthalpies on Si(001) and Ge(001), r²SCAN+rVV10 was off by 0.29 eV on average (53% of their mean size), and too low in 4. On the same structures the error was 0.30 eV (53%) in HSE06-D3(BJ), 0.26 eV (47%) in rev-vdW-DF2, 0.28 eV (51%) in RPBE. Of 9 differences over 0.3 eV between those cases, r²SCAN+rVV10 had the right sign in 8, and was off by 0.39 eV (72%) on average. The references are all one laboratory's, from growth that may not have reached equilibrium, and no compound was checked. RPBE has no dispersion term, so can put a state that dispersion binds, as it does a large adsorbed molecule, far too high. The methods' agreement is therefore also counted without it. "], "members": [{"member": "Ge", "r²SCAN+rVV10": -0.42, "HSE06-D3(BJ)": -0.46, "rev-vdW-DF2": -0.36, "RPBE": -0.34, "ωB97M-V": -0.46}, {"member": "Si", "r²SCAN+rVV10": -0.47, "HSE06-D3(BJ)": -0.5, "rev-vdW-DF2": -0.41, "RPBE": -0.4, "ωB97M-V": -0.49}], "agreement": {"margin": 0.03, "all methods but RPBE": {"on_each_member's_sign": {"agree": 2, "disagree": 0}, "on_each_pair's_order": {"agree": 0, "disagree": 0, "too_close_to_tell": 1}}, "all methods": {"on_each_member's_sign": {"agree": 2, "disagree": 0}, "on_each_pair's_order": {"agree": 0, "disagree": 0, "too_close_to_tell": 1}}, "HSE06-D3(BJ) against r²SCAN+rVV10": {"on_each_member's_sign": {"agree": 2, "disagree": 0}, "on_each_pair's_order": {"agree": 1, "disagree": 0}, "mean_difference": -0.035, "mean_absolute_difference_as_percent_of_the_mean_size": 7.9, "mean_absolute_difference_in_changes_between_members_as_percent_of_their_mean_size": 20.0}, "rev-vdW-DF2 against r²SCAN+rVV10": {"on_each_member's_sign": {"agree": 2, "disagree": 0}, "on_each_pair's_order": {"agree": 1, "disagree": 0}, "mean_difference": 0.06, "mean_absolute_difference_as_percent_of_the_mean_size": 13.5, "mean_absolute_difference_in_changes_between_members_as_percent_of_their_mean_size": 0.0}, "ωB97M-V against r²SCAN+rVV10": {"on_each_member's_sign": {"agree": 2, "disagree": 0}, "on_each_pair's_order": {"agree": 0, "disagree": 0, "too_close_to_tell": 1}, "mean_difference": -0.03, "mean_absolute_difference_as_percent_of_the_mean_size": 6.7, "mean_absolute_difference_in_changes_between_members_as_percent_of_their_mean_size": 40.0}, "RPBE against r²SCAN+rVV10": {"on_each_member's_sign": {"agree": 2, "disagree": 0}, "on_each_pair's_order": {"agree": 1, "disagree": 0}, "mean_difference": 0.075, "mean_absolute_difference_as_percent_of_the_mean_size": 16.9, "mean_absolute_difference_in_changes_between_members_as_percent_of_their_mean_size": 20.0}}}]}